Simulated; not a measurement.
{"formula": "Ca2Rh3Ir2B4", "space_group": "Fmmm", "property": "optical response and colour of a metal", "method": {"name": "r²SCAN", "program": "dft", "known_error": "In our tests on 21 metals, its reflectance near 633 nm missed the measured one by 4 percentage points in the median, but by 19 to 28 in copper, TiN and AuAl₂, and in an earlier test by 38 in VN."}, "notes": ["The spectrum is that of independent particles, without local fields or spin–orbit coupling. The free electrons' damping isn't calculated, but taken as 0.1 eV. The transitions between bands are smeared by 0.1 eV, and their lifetimes, which would smooth peaks and dips, are left out.", "A reflectance is a flat surface's at normal incidence, and the colour is that of its mirror reflection in daylight. They and ε are means over polarisations. The film is free-standing and has that mean ε, and the sunlight is AM1.5G. The sphere is far smaller than the wavelength, and a value for a range is a mean over photon energy.", "The lowest plasmon is taken as the first energy at which ε₁ rises through zero with an ε₂ under 2, or under 5 if that zero is sharp. The strongest peak of energy loss can lie far higher. Over 8 eV ε₁ often grazes zero, so the plasmon can be many eV wide, and another zero could have counted. Its energy hasn't been tested against measurement."], "values": {"unscreened_plasma_energy_of_free_electrons_eV": 3.51, "least_unscreened_plasma_energy_over_polarisations_eV": 3.22, "polarisation_of_plasmon_and_onset": "along c", "lowest_plasmon_eV": 17.38, "interband_onset_eV": null, "reflectance_percent": {"450 nm": 45, "550 nm": 48, "633 nm": 52, "650 nm": 53}, "permittivity_at_633_nm": {"ε1": 2.9, "ε2": 19}, "interband_ε2": {"0.5 eV": 21, "0.75 eV": 18, "1 eV": 17, "1.25 eV": 21, "1.5 eV": 19, "2 eV": 18, "3 eV": 11, "5 eV": 7.8}, "colour_CIELAB": {"L*": 75, "a*": 0, "b*": 4, "C*": 4}, "sunlight_absorbed_by_an_opaque_piece_percent": 50, "daylight_through_a_10_nm_film_percent": 26, "width_of_hyperbolic_range_eV": 0.0, "absorption_of_a_small_sphere_in_water_um2_per_um3": {"400 to 700 nm": 17, "700 to 1350 nm": 5.1}, "mean_interband_ε2_from_800_to_2500_nm": 19}, "structure": {"cell": {"a": 5.469, "b": 9.799, "c": 11.252}, "sites": [["Ca", "8i", 0, 0, 0.3585], ["Rh", "4a", 0, 0, 0], ["Rh", "8e", 0.25, 0.25, 0], ["Ir", "8f", 0.25, 0.25, 0.25], ["B", "16m", 0, 0.1586, 0.1322]], "relaxed_in": "r²SCAN", "starting_structure": "a calculated one from the Open Quantum Materials Database"}, "ground_state": {"method": "r²SCAN", "program": "dft", "energy_above_hull_meV_per_atom": 5, "magnetic_order": "none"}, "notes_on_the_results": {"notes": ["The free electrons' plasma energy is 3.51 eV (3.3 along a, 3.2 along b and 3.9 along c). The plasmon is given for light polarised along c, where the crystal conducts best. That polarisation's ε₁ first rises through zero at 0.81 eV, but with an ε₂ of 14 that is too damped to count as a plasmon. The lowest zero that is sharp, or has little loss, is the plasmon at 17.38 eV.", "Up to 8 eV, the mean ε₂ of the transitions between bands has a local peak of 22 at 1.7 eV. For light polarised along c, the ε₂ of the transitions between bands is already over 1 at 0.3 eV, the lowest energy that is looked at, so no onset is given. A clear window, in which it stays under 1 just above the plasmon, is looked for only where the plasmon lies under 5 eV.", "At 633 nm, by axis, ε is 1.5 + 16i along a, −3.4 + 17i along b and 11 + 24i along c. Depending on the polarisation, it reflects 48% along a, 55% along b and 52% along c, a contrast of 7 points.", "The absorption of a small sphere of it in water has no strong, clear peak between 0.5 and 5 eV, but rises to 47 μm² per μm³ by 5 eV. The sphere's plasmon needs ε₁ near −3.5 and a small ε₂.", "From 5.58 eV to 7.77 eV, ε₁ is negative for one polarisation and positive for another, and that is the widest of several such stretches. But to count as hyperbolic it has to be larger in size than ε₂ in both, and no such range is 0.05 eV wide. Within that stretch it comes nearest at 7.04 eV, where ε is −0.96 + 5.2i along a, 2.3 + 6.3i along b and −1.6 + 6.4i along c."]}, "run_times": {"this_property": ["r²SCAN single point with independent-particle optics (11 atoms, 8×8×8 k-mesh, 142 bands, k·p interpolation between the k-points): 2.3 min on 4 vCPUs (AMD EPYC)."]}}